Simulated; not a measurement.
{"formula": "MgIrP", "space_group": "Pnma", "property": "optical response and colour of a metal", "method": {"name": "r²SCAN", "program": "dft", "known_error": "In our tests on 21 metals, its reflectance near 633 nm missed the measured one by 4 percentage points in the median, but by 19 to 28 in copper, TiN and AuAl₂, and in an earlier test by 38 in VN."}, "notes": ["The spectrum is that of independent particles, without local fields or spin–orbit coupling. The free electrons' damping isn't calculated, but taken as 0.1 eV. The transitions between bands are smeared by 0.1 eV, and their lifetimes, which would smooth peaks and dips, are left out.", "A reflectance is a flat surface's at normal incidence, and the colour is that of its mirror reflection in daylight. They and ε are means over polarisations. The film is free-standing and has that mean ε, and the sunlight is AM1.5G. The sphere is far smaller than the wavelength, and a value for a range is a mean over photon energy.", "The lowest plasmon is taken as the first energy at which ε₁ rises through zero with an ε₂ under 2, or under 5 if that zero is sharp. The strongest peak of energy loss can lie far higher. Over 8 eV ε₁ often grazes zero, so the plasmon can be many eV wide, and another zero could have counted. Its energy hasn't been tested against measurement."], "values": {"unscreened_plasma_energy_of_free_electrons_eV": 3.47, "least_unscreened_plasma_energy_over_polarisations_eV": 2.8, "polarisation_of_plasmon_and_onset": "along b", "lowest_plasmon_eV": 21.11, "interband_onset_eV": null, "reflectance_percent": {"450 nm": 39, "550 nm": 39, "633 nm": 46, "650 nm": 48}, "permittivity_at_633_nm": {"ε1": 2.3, "ε2": 15}, "interband_ε2": {"0.5 eV": 25, "0.75 eV": 15, "1 eV": 16, "1.25 eV": 19, "1.5 eV": 20, "2 eV": 14, "3 eV": 11, "5 eV": 9.7}, "colour_CIELAB": {"L*": 69, "a*": 6, "b*": 1, "C*": 6}, "sunlight_absorbed_by_an_opaque_piece_percent": 54, "daylight_through_a_10_nm_film_percent": 36, "width_of_hyperbolic_range_eV": 0.0, "absorption_of_a_small_sphere_in_water_um2_per_um3": {"400 to 700 nm": 14, "700 to 1350 nm": 5.5}, "mean_interband_ε2_from_800_to_2500_nm": 18}, "structure": {"cell": {"a": 6.392, "b": 3.882, "c": 7.158}, "sites": [["Mg", "4c", 0.0188, 0.25, 0.1712], ["Ir", "4c", 0.1593, 0.25, 0.5644], ["P", "4c", 0.2915, 0.25, 0.8703]], "relaxed_in": "r²SCAN", "starting_structure": "a calculated one from the Open Quantum Materials Database"}, "ground_state": {"method": "r²SCAN", "program": "dft", "energy_above_hull_meV_per_atom": 22, "magnetic_order": "none"}, "notes_on_the_results": {"notes": ["The free electrons' plasma energy is 3.47 eV (2.8 along a, 4.0 along b and 3.5 along c). The plasmon is given for light polarised along b, where the crystal conducts best. That polarisation's ε₁ first rises through zero at 0.85 eV, but with an ε₂ of 16 that is too damped to count as a plasmon. The lowest zero that is sharp, or has little loss, is the plasmon at 21.11 eV.", "Up to 8 eV, the mean ε₂ of the transitions between bands has local peaks of 26 at 0.5 eV, 20 at 1.5 eV and 13 at 4.2 eV. For light polarised along b, the ε₂ of the transitions between bands is already over 1 at 0.3 eV, the lowest energy that is looked at, so no onset is given. A clear window, in which it stays under 1 just above the plasmon, is looked for only where the plasmon lies under 5 eV.", "At 633 nm, by axis, ε is −0.73 + 13i along a, 2.6 + 12i along b and 5.1 + 20i along c. Depending on the polarisation, it reflects 47% along a, 42% along b and 50% along c, a contrast of 8 points.", "The absorption of a small sphere of it in water has no strong, clear peak between 0.5 and 5 eV, but rises to 42 μm² per μm³ by 5 eV. The sphere's plasmon needs ε₁ near −3.5 and a small ε₂.", "From 5.83 eV to 6.22 eV, ε₁ is negative for one polarisation and positive for another, and that is the widest of several such stretches. But to count as hyperbolic it has to be larger in size than ε₂ in both, and no such range is 0.05 eV wide. Within that stretch it comes nearest at 6.00 eV, where ε is −0.72 + 9.2i along a, 2.8 + 10i along b and 0.68 + 8.4i along c."]}, "run_times": {"this_property": ["r²SCAN single point with independent-particle optics (12 atoms, 320 k-points, 160-point k-mesh for the optics, 141 bands, k·p interpolation between the k-points): 1.7 min on 4 vCPUs (Intel Xeon)."]}}